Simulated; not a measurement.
{"formula": "Rb3Ac3PuS8", "space_group": "R-3m", "property": "refractive index and optical absorption", "method": {"name": "r²SCAN+rVV10 by independent particles, moved to HSE06's gap, without excitons, local fields, phonons or spin–orbit coupling", "program": "dft", "known_error": "We have no test on magnets, and in our tests on 54 other crystals with direct gaps over 1.2 eV, it missed the refractive index measured below the gap by 3% on average."}, "notes": ["Spin–orbit coupling, which is left out, splits a partly filled f shell, and may change the gap and this spectrum markedly.", "The onsets share the error of HSE06's gap. We have no test on such magnets, and in our tests on four magnetic dioxides of actinides HSE06 missed the measured gap by 0.3 eV on average.", "Coordinates of k are in the reciprocal axes of the conventional cell.", "The remaining notes are on the crystal's structure and ground state.", "A partly filled 5f shell has several states in r²SCAN, and a calculation can end in one that is up to 0.1 eV per atom above the lowest, with another gap and another ranking of the magnetic orders.", "r²SCAN puts the filled 5f levels of plutonium too high and the empty ones too low, so the real gap may be much wider than r²SCAN's.", "r²SCAN+rVV10 can choose the wrong magnetic order, or give one to a crystal that really has none."], "caution": "Some of these results are doubtful; see the notes after them.", "structure": {"cell": {"a": 8.697, "c": 23.019}, "sites": [["Rb", "9d", 0.5, 0, 0.5], ["Ac", "9e", 0.5, 0, 0], ["Pu", "3a", 0, 0, 0], ["S", "6c", 0, 0, 0.264], ["S", "18h", 0.153, 0.847, 0.0636]], "relaxed_in": "r²SCAN+rVV10", "starting_structure": "a calculated one from the Alexandria database"}, "values": {"refractive_index_at_long_wavelengths": 2.06, "electronic_permittivity": 4.22, "refractive_index_at_589_nm": 2.19, "refractive_index_at_589_nm_by_polarisation": {"across c": 2.28, "along c": 2.02}, "birefringence_at_long_wavelengths": 0.159, "birefringence_at_589_nm": 0.255, "abbe_number": null, "onset_of_direct_absorption_at_1_per_μm_eV": 2.19, "onset_above_band_gap_eV": 0.17, "onset_of_direct_absorption_at_10_per_μm_eV": 4.09, "direct_absorption_at_589_nm_per_μm": 0.073, "efficiency_of_an_ideal_solar_cell_0.5_μm_thick_by_direct_absorption_percent": 15.5}, "ground_state": {"method": "r²SCAN+rVV10", "program": "dft", "energy_above_hull_meV_per_atom": 47, "magnetic_order": "ferromagnetic", "kind_of_order_is_decided_in_this_method": false}, "notes_on_the_results": {"notes": ["Every transition is moved up by 1.12 eV, which makes the least direct gap 2.10 eV, as in HSE06. The band gap in HSE06 is 2.02 eV, and without phonons nothing is absorbed between the two.", "The transition across r²SCAN+rVV10's least direct gap, at the zone-boundary point k = (0, 0.5, 1), is forbidden or nearly so: its Kane energy 2|p|²/m is under 0.01 eV. The first transition at that point whose mean Kane energy is 1 eV or more lies 2.45 eV higher.", "Some polarisation reaches 1 per μm at 2.18 eV, and at 2.55 eV all of them do, a spread of 0.37 eV. By axis, it is first reached at 2.19 eV across c and 2.55 eV along c. In between, the strongest absorption falls back to 1.1 per μm, at 2.30 eV.", "Up to 9 eV, the mean ε₂, smoothed by 0.1 eV, has peaks of 0.68 at 3.0 eV, 3.7 at 5.7 eV and 5.8 at 8.1 eV.", "Light of 589 nm lies above the direct gap, so the index there is the real part of a complex one, which we haven't tested and which can change fast with the wavelength. The mean index rises by 0.0970 from 656 to 486 nm, for an Abbe number of 12.3, which doesn't count, since the crystal absorbs at or near those wavelengths.", "Sunlight (AM1.5G) offers 14.1 mA/cm² above the band gap of 2.02 eV, of which a film 500 nm thick on a mirror, with no reflection at its front, absorbs 9.8 by direct transitions. With only the radiative loss of a perfect absorber with that gap, a film's efficiency would be 15.5%. That is as uncertain as the absorption near the edge.", "The shift exceeds the gap that it corrects, so the strength of the absorption near the edge is uncertain. Where that absorption is strong, the index is uncertain too, even at long wavelengths. In a magnet one shift for all transitions is crude, and those within an ion's own shell, which colour many such crystals, are missing. Its magnetic order, with its orbitals, has less symmetry than the given structure, and so adds to any difference between polarisations. Domains, or warmth, would average that part out. With Pu, spin–orbit coupling could lower the edge by anything from almost nothing to about 1.2 eV, and no value from this spectrum is corrected for that. If p, d or f levels of Pu form a band edge, spin–orbit coupling mixes them, which can brighten a weak or forbidden transition, though not one that parity forbids, and can shrink the spread between polarisations. r²SCAN+rVV10 misplaces the f levels of Pu, so the transitions from or to them are unreliable.", "The order of its spins splits polarisations that the given structure makes alike, so the spread of the onsets is unsure, and the birefringence may owe something to that order.", "The remaining notes are on the crystal's structure and ground state.", "The ground state's moments on plutonium are the spins alone, without the orbital moments that spin–orbit coupling brings. The real moments on plutonium, and their order, may be quite different, or they may vanish.", "The magnetic order is undecided, since the lowest states are too close to rank with confidence.", "The gap depends on the order: in r²SCAN+rVV10 and on the same k-points, another state, with opposed spins and no net moment, has a gap that is 0.09 eV wider."]}, "run_times": {"this_property": ["HSE06 single point with band energies, 2 runs (15 atoms, 16 k-points, bands at 3 k-points, spin-polarised): 7.2 to 8.7 min each on 32 vCPUs (Intel Xeon).", "PBEsol+U single point, 3 runs (15 atoms, 6 k-points, spin-polarised): 22 s to 2.0 min each on 4 vCPUs (Intel Xeon), summing to 3.3 min.", "PBEsol+U search for the lowest filling of the orbitals (15 atoms, 6 k-points, spin-polarised, light settings): 6.2 min on 4 vCPUs (Intel Xeon).", "r²SCAN+rVV10 single point with independent-particle optics, 2 runs (15 atoms, 84 k-points, spin-polarised): 2.7 min (1 k-point for the optics, 73 empty bands) and 13 min (135 empty bands, k·p interpolation between the k-points) on 16 vCPUs.", "Together these used 13 vCPU-hours."]}}